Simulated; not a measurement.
{"formula": "Sr2ZnUO6", "space_group": "P2_1/c", "property": "orbital make-up of the electronic states", "method": {"name": "r²SCAN, with Löwdin's projections of the states", "program": "our DFT code", "known_error": "In our tests on 61 crystals, our DFT code and VASP agreed within 0.05 eV on a centre and 1 point on a share nine times in ten, but another choice of orbitals often changes a share by 10 to 60% of itself, and typically moves a centre by 0.1 eV, or by 0.3 for an early metal's d and 0.7 for a metal's p."}, "notes": ["Our DFT code projects the states on free atoms' orbitals, made orthogonal by Löwdin's method, and our own script averages over energy, so counts and shares are approximate.", "A shell's centre is the mean energy of the middle 80% of its filled states, over all its element's atoms, and its marks are the means around their 10% and 90% points. Its count includes its share of the bonds, so a formally empty shell has one too.", "What a shell has below the lowest energy that is counted, as in the 2s bands of N, O and F, is left out, so its count can be short.", "In our tests against measurement (in arXiv:1505.05245 and arXiv:2007.11150), r²SCAN put the d states of Zn and Cd 1.6 to 3.2 eV too high.", "Energies are from the valence-band top, and states are counted down to −12 eV, or −17 for Zn 3d. A shell may have gaps between its marks, so its centre is a mean and needn't be a level. Weight in a distant band can pull a mark far out, and the centre too.", "In reality the 5f states of U are much changed by spin–orbit coupling and by correlation, which are left out, so their figures are only a rough guide.", "The shares of the highest filled and the lowest empty state are means over any states that are degenerate with them. Those within 0.3 eV can differ, since a flatter band nearby can outweigh that state.", "The rest of the states lies in shells that aren't named, such as most elements' outer s, or in no orbital, as between the atoms. Most metals' empty p shells aren't projected on, so their neighbours' counts and shares take in part of that weight.", "The empty d shell of Sr is projected on for the shares, and not for the counts.", "The d shells of Sr and U are wide enough to take in part of the neighbours' states, so their weight in the filled states can be too high.", "The remaining notes are on the crystal's structure and ground state.", "Where empty 5f levels set the gap, that in r²SCAN can be far narrower than a hybrid functional's, and we haven't tested it against measurement.", "With spin–orbit coupling a gap in r²SCAN is usually too narrow, so it needn't be nearer the real one than the gap without."], "structure": {"cell": {"a": 5.797, "b": 5.835, "c": 10.01, "beta": 125.14}, "sites": [["Sr", "4e", 0.2407, 0.0356, 0.7484], ["Zn", "2a", 0, 0, 0], ["U", "2d", 0.5, 0, 0.5], ["O", "4e", 0.1769, 0.2097, 0.4618], ["O", "4e", 0.2496, 0.7161, 0.459], ["O", "4e", 0.3279, 0.0189, 0.252]], "relaxed_in": "r²SCAN", "starting_structure": "a calculated one from the Materials Project"}, "values": {"filled_shells": {"Zn 3d": {"electrons_per_atom": 9.9, "centre_eV": -4.47, "lower_mark_eV": -5.1, "upper_mark_eV": -2.3}, "U 6d": {"electrons_per_atom": 1.8, "centre_eV": -3.34, "lower_mark_eV": -4.7, "upper_mark_eV": -2.3}, "U 5f": {"electrons_per_atom": 2.5, "centre_eV": -2.03, "lower_mark_eV": -3.4, "upper_mark_eV": -0.5}, "O 2p": {"electrons_per_atom": 4.9, "centre_eV": -2.21, "lower_mark_eV": -4.2, "upper_mark_eV": -0.7}}, "shares_within_0.3_eV_of_the_valence_band_top_percent": {"O 2p": 72, "U 5f": 11, "Zn 3d": 8, "Sr 4d": 1, "the rest": 7}, "shares_within_0.3_eV_of_the_conduction_band_bottom_percent": {"U 5f": 99, "Sr 4d": 1}, "shares_of_the_highest_filled_state_percent": {"O 2p": 71, "U 5f": 12, "Zn 3d": 8, "Sr 4d": 1, "the rest": 7}, "shares_of_the_lowest_empty_state_percent": {"U 5f": 98, "Sr 4d": 1}}, "ground_state": {"method": "r²SCAN", "program": "our DFT code", "energy_above_hull_meV_per_atom": 35, "magnetic_order": "none"}, "run_times": {"this_property": ["Our DFT code, r²SCAN single point with density of states, 2 runs (20 atoms, 75 k-points, 700-point k-mesh for the density of states): 42 to 43 s each on 16 vCPUs (AMD EPYC).", "Of these, the runs added for the analysis of the shells (methods run: r²SCAN) used 11 vCPU-minutes.", "Of these, the runs added for the analysis of the band edges (methods run: r²SCAN) used 11 vCPU-minutes.", "A calculation may also rest on runs that weren't added for it."]}}